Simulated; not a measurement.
{"formula": "Sr3Pd2Ga4", "space_group": "C2/m", "property": "electric field gradients and quadrupole couplings", "method": {"name": "r²SCAN", "program": "our DFT code", "known_error": "In our tests on 74 crystals, 83 quadrupole couplings of various elements lay typically 10% from the measured ones, and within 25% four times in five, though small ones can be far off."}, "notes": ["The gradients are for atoms at rest. Vzz is the tensor's principal value of largest size. A coupling is the size of eQVzz/h, for the isotope's tabulated quadrupole moment Q (Stone, IAEA, INDC(NDS)-0833, 2021). A site's number counts its element's sites in the structure's order.", "The gradient at Pd is what is left of large parts that cancel. In our repeats of gradients over 0.3 × 10²¹ V/m² that passed our other checks, our DFT code's and VASP's sizes differed by over a quarter at 3 of 36 sites of Pd and 12 of 55 of Pt."], "caution": "Some of these results are doubtful; see the notes after them.", "values": {"sites": {"Sr1": {"Vzz_1e21_V_per_m2": -3.28, "asymmetry": 0.6, "isotope": "87Sr", "quadrupole_coupling_size_MHz": 24.2, "highest_NQR_line_MHz": 3.91}, "Sr2": {"Vzz_1e21_V_per_m2": -2.69, "asymmetry": 0.61, "isotope": "87Sr", "quadrupole_coupling_size_MHz": 19.9, "highest_NQR_line_MHz": 3.21}, "Pd": {"Vzz_1e21_V_per_m2": 7.94, "asymmetry": 0.48, "isotope": "105Pd", "quadrupole_coupling_size_MHz": 127, "highest_NQR_line_MHz": 36.5}, "Ga1": {"Vzz_1e21_V_per_m2": 7.16, "asymmetry": 0.05, "Vzz_axis": "at 90° to its shortest bond (to Pd)", "isotope": "69Ga", "quadrupole_coupling_size_MHz": 29.6, "highest_NQR_line_MHz": 14.8}, "Ga2": {"Vzz_1e21_V_per_m2": 7.8, "asymmetry": 0.29, "Vzz_axis": "at 88° to its shortest bond (to Ga)", "isotope": "69Ga", "quadrupole_coupling_size_MHz": 32.3, "highest_NQR_line_MHz": 16.3}}}, "structure": {"cell": {"a": 11.827, "b": 4.337, "c": 8.862, "beta": 100.45}, "sites": [["Sr", "2a", 0, 0, 0], ["Sr", "4i", 0.3282, 0, 0.3374], ["Pd", "4i", 0.3888, 0, 0.7228], ["Ga", "4i", 0.0511, 0, 0.3828], ["Ga", "4i", 0.2751, 0, 0.9404]], "relaxed_in": "r²SCAN", "starting_structure": "a calculated one from the Alexandria database"}, "ground_state": {"method": "r²SCAN", "program": "our DFT code", "energy_above_hull_meV_per_atom": 46, "magnetic_order": "none"}, "notes_on_the_results": {"notes": ["By Löwdin's projections, Ga1's p orbital along the axis of Vzz holds 0.70 electrons, and the two across it 0.75 each on average; Ga2's p orbital along the axis of Vzz holds 0.72 electrons, and the two across it 0.78 each on average. These counts move charge from anions to cations, so they compare only between sites with like neighbours, and to about 0.03 electron. In our tests an imbalance of under 0.2 electron followed the gradient poorly.", "At Sr1, Sr2 and Pd, a coarser mesh of k-points may change the gradient by up to a quarter, or by 0.04 × 10²¹ V/m² where it is small."]}, "run_times": {"this_property": ["Our DFT code, r²SCAN single point with electric field gradients, 2 runs (9 atoms): 17 s (810 k-points) and 35 s (1,920 k-points) on 16 vCPUs (AMD EPYC).", "Our DFT code, r²SCAN single point (9 atoms, 450 k-points): 15 s on 16 vCPUs (AMD EPYC).", "Together these used 18 vCPU-minutes."]}}